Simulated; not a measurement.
{"material": "amorphous La₀.₇Ga₀.₃O₁.₅ on 4H-SiC", "family": "amorphous insulators on GaN and silicon carbide", "design": {"channel": "4H-SiC", "host": "La", "guest": "Ga", "share": 0.3, "nitrogen": 0}, "what": "one cell of amorphous La₀.₇Ga₀.₃O₁.₅", "formula": "Ga12La28O60", "method": "Quenched from the melt with the learned potential PET-MAD, which also gave the vibrations, and relaxed with its cell in r²SCAN (our DFT code). The gap with vibrations is from one snapshot, so its difference from the gap at rest is noisy. A gap is at Γ. It passes over one filled level for every 20 anions, and up to as many empty ones that are spread over fewer than ten atoms. The optical permittivity is from r²SCAN in VASP.", "check_against_measurements": {"summary": "Barriers for holes were compared with 18 photoemission values from three groups, mostly of simple oxides on GaN. A change of insulator within one group's values was 0.63 eV off, against 1.03 eV for predicting no change, but among the metal oxides alone it was hardly better than predicting no change. Barriers for electrons failed the same check (1.6 eV off, no better than no change), and oxynitrides, the interface's own dipole and the other properties are unchecked.", "properties": {"barrier for holes": {"bar": "missed, with an error in a change of 0.63 eV, where 0.5 was allowed and predicting no change gives 1.03", "least_change_taken_as_resolved": "0.65 eV"}}, "failed": {"barrier for electrons": "an error in a change of 1.63 eV, against a bar of 0.50 and 1.60 for predicting no change"}}, "known_limit": "Against 12 measured cases on GaN and SiC, ten of this method's conduction edges were within about 0.8 eV, as often high as low. MgO's was about 3 eV too low, and that of an oxide of Al and Ti 1.5 eV too high. So a change in the barrier for electrons between insulators was no better than predicting none.", "caveats": ["By our own rule, a cell is partly crystallised if its cations' strongest Bragg peak is over half a perfect crystal's. Glassy ones have 0.15 to 0.4 of it, and some lie between.", "The hybrid's gaps of these glasses can miss those of real films by about 2 eV either way. Silica's is 9.9 eV against a measured 8.9 (Afanas'ev and Stesmans, 2000), and MgO's barriers on GaN are 2.3 eV for holes and 0.1 for electrons, against a measured 1.2 and 2.8 (Supardan and colleagues, 2019)."], "quench_ps": 13.8, "partly_crystallised": false, "density_g_cm3": 5.737, "optical_permittivity_zz": 3.96, "gap_ev": {"r2scan": 3.84, "hse06": 4.854, "dielectric_dependent_pbe0": 5.611, "dielectric_dependent_pbe0_with_vibrations": 5.513}, "cations": {"Ga": {"anions_around": 4.083, "median_bond_angstrom": 1.857}, "La": {"anions_around": 6.5, "median_bond_angstrom": 2.482}}, "largest_force_left_ev_angstrom": 0.038, "structure_from_learned_potential": {"lattice_angstrom": [[11.846, 0.0, 0.0], [0.0, 11.846, 0.0], [0.0, 0.0, 11.846]], "sites_fractional": [["Ga", 0.9403, 0.8518, 0.2791], ["Ga", 0.1815, 0.2011, 0.3025], ["Ga", 0.9079, 0.805, 0.726], ["La", 0.1317, 0.6382, 0.7313], ["La", 0.8113, 0.5894, 0.1904], ["O", 0.9262, 0.9249, 0.4155], ["O", 0.6789, 0.0989, 0.8212], ["La", 0.6733, 0.0845, 0.0227], ["O", 0.926, 0.6537, 0.6737], ["O", 0.5888, 0.7396, 0.1843], ["O", 0.6891, 0.2071, 0.3619], ["O", 0.6035, 0.4778, 0.8393], ["O", 0.9454, 0.4034, 0.5759], ["Ga", 0.3809, 0.0702, 0.8488], ["O", 0.0038, 0.7224, 0.3333], ["O", 0.2518, 0.7931, 0.3501], ["O", 0.4983, 0.7088, 0.4827], ["O", 0.4686, 0.4285, 0.4292], ["La", 0.0203, 0.1448, 0.0641], ["O", 0.6784, 0.9436, 0.3376], ["La", 0.1374, 0.6227, 0.2309], ["O", 0.7194, 0.5558, 0.5841], ["Ga", 0.4552, 0.3114, 0.5343], ["O", 0.582, 0.3405, 0.6192], ["La", 0.2665, 0.1328, 0.5539], ["O", 0.0368, 0.8644, 0.6751], ["La", 0.7497, 0.6223, 0.769], ["La", 0.3908, 0.8167, 0.6344], ["O", 0.8927, 0.2013, 0.4973], ["O", 0.766, 0.449, 0.3331], ["O", 0.3176, 0.6172, 0.6434], ["O", 0.2004, 0.0596, 0.3781], ["O", 0.2053, 0.1338, 0.1506], ["La", 0.4241, 0.7132, 0.3117], ["O", 0.4834, 0.1233, 0.951], ["La", 0.1051, 0.8488, 0.484], ["La", 0.6753, 0.8086, 0.512], ["La", 0.4626, 0.5235, 0.9897], ["O", 0.0962, 0.4519, 0.7747], ["O", 0.3879, 0.1724, 0.7288], ["La", 0.1468, 0.9737, 0.7987], ["O", 0.3945, 0.9244, 0.8041], ["O", 0.4319, 0.9112, 0.2014], ["O", 0.8212, 0.1473, 0.1453], ["O", 0.5505, 0.1695, 0.1687], ["La", 0.5143, 0.5508, 0.6187], ["La", 0.6954, 0.3202, 0.1887], ["La", 0.9837, 0.822, 0.0187], ["O", 0.1094, 0.6419, 0.5326], ["O", 0.0327, 0.4861, 0.3528], ["La", 0.534, 0.0795, 0.336], ["O", 0.8725, 0.7608, 0.8717], ["O", 0.4418, 0.171, 0.4784], ["Ga", 0.703, 0.816, 0.2542], ["O", 0.6058, 0.9002, 0.989], ["O", 0.132, 0.4263, 0.1472], ["O", 0.3281, 0.362, 0.6142], ["O", 0.8925, 0.4038, 0.1363], ["O", 0.8495, 0.4586, 0.8667], ["La", 0.7438, 0.351, 0.4939], ["La", 0.2225, 0.4845, 0.4927], ["La", 0.2302, 0.9438, 0.2114], ["O", 0.0091, 0.9984, 0.9332], ["O", 0.5666, 0.7109, 0.7196], ["O", 0.0223, 0.9529, 0.1894], ["O", 0.2425, 0.1223, 0.9025], ["Ga", 0.2575, 0.7216, 0.9811], ["La", 0.043, 0.4753, 0.9858], ["La", 0.6127, 0.9202, 0.7841], ["La", 0.9445, 0.3156, 0.761], ["O", 0.0254, 0.2281, 0.2679], ["O", 0.3954, 0.3521, 0.9187], ["O", 0.3083, 0.5447, 0.3152], ["O", 0.6769, 0.5156, 0.0669], ["O", 0.6787, 0.2874, 0.9792], ["O", 0.0448, 0.2805, 0.9198], ["O", 0.468, 0.4159, 0.156], ["O", 0.1691, 0.7897, 0.8699], ["O", 0.3215, 0.2763, 0.2826], ["La", 0.5591, 0.2595, 0.8065], ["Ga", 0.0106, 0.3819, 0.2385], ["Ga", 0.3936, 0.413, 0.2913], ["La", 0.8618, 0.0967, 0.3365], ["O", 0.4097, 0.7248, 0.0253], ["O", 0.2435, 0.5699, 0.9509], ["O", 0.1576, 0.2871, 0.4478], ["O", 0.8314, 0.8218, 0.1666], ["O", 0.1809, 0.7788, 0.105], ["O", 0.7679, 0.8436, 0.6777], ["Ga", 0.5064, 0.8345, 0.0835], ["Ga", 0.0251, 0.2737, 0.5255], ["O", 0.0944, 0.215, 0.6634], ["Ga", 0.7181, 0.4317, 0.944], ["La", 0.2416, 0.3105, 0.8006], ["La", 0.3748, 0.2294, 0.0828], ["La", 0.9142, 0.5887, 0.4827], ["O", 0.7587, 0.7087, 0.357], ["O", 0.2381, 0.9436, 0.6044], ["O", 0.5444, 0.9262, 0.5907], ["O", 0.9834, 0.6306, 0.0943]]}, "structure_after_r2scan": {"lattice_angstrom": [[11.199, 0.321, -0.14], [0.321, 12.199, 0.321], [-0.14, 0.321, 12.067]], "sites_fractional": [["Ga", 0.9463, 0.8631, 0.2688], ["Ga", 0.2065, 0.1757, 0.3172], ["Ga", 0.8842, 0.8299, 0.6805], ["La", 0.1249, 0.6509, 0.7307], ["La", 0.7941, 0.5973, 0.1844], ["O", 0.9599, 0.9319, 0.3996], ["O", 0.7013, 0.1422, 0.8311], ["La", 0.6748, 0.09, 0.0334], ["O", 0.8274, 0.7182, 0.5951], ["O", 0.5775, 0.7493, 0.1709], ["O", 0.6995, 0.2088, 0.3546], ["O", 0.5901, 0.4899, 0.8343], ["O", 0.0683, 0.3485, 0.6274], ["Ga", 0.3575, 0.0962, 0.8669], ["O", 0.9999, 0.722, 0.3154], ["O", 0.2772, 0.7541, 0.3162], ["O", 0.4943, 0.6721, 0.497], ["O", 0.5042, 0.3945, 0.4156], ["La", 0.0293, 0.1414, 0.0503], ["O", 0.6239, 0.9315, 0.3496], ["La", 0.1449, 0.6198, 0.2136], ["O", 0.8132, 0.4836, 0.6181], ["Ga", 0.4571, 0.3111, 0.5439], ["O", 0.588, 0.3491, 0.6316], ["La", 0.3274, 0.0566, 0.5804], ["O", 0.0372, 0.8468, 0.6492], ["La", 0.7657, 0.6219, 0.7598], ["La", 0.3987, 0.7992, 0.7471], ["O", 0.9061, 0.2157, 0.5069], ["O", 0.7579, 0.4693, 0.3405], ["O", 0.334, 0.6174, 0.7408], ["O", 0.2743, 0.0363, 0.3791], ["O", 0.2117, 0.127, 0.1635], ["La", 0.4552, 0.6509, 0.3249], ["O", 0.4843, 0.1346, 0.9494], ["La", 0.1355, 0.8156, 0.4733], ["La", 0.6358, 0.8173, 0.53], ["La", 0.4375, 0.5251, 0.986], ["O", 0.0794, 0.4841, 0.799], ["O", 0.3873, 0.1847, 0.737], ["La", 0.1147, 0.9682, 0.7786], ["O", 0.3316, 0.9693, 0.8062], ["O", 0.4211, 0.9414, 0.1182], ["O", 0.8272, 0.1548, 0.1455], ["O", 0.5541, 0.1767, 0.1637], ["La", 0.4885, 0.5417, 0.6473], ["La", 0.6893, 0.327, 0.1855], ["La", 0.9607, 0.8289, 0.0117], ["O", 0.1002, 0.6252, 0.5364], ["O", 0.0277, 0.4809, 0.3416], ["La", 0.5199, 0.1053, 0.3371], ["O", 0.8958, 0.7573, 0.8233], ["O", 0.4744, 0.1703, 0.5091], ["Ga", 0.6786, 0.8245, 0.2612], ["O", 0.623, 0.9054, 0.9559], ["O", 0.1435, 0.4021, 0.1453], ["O", 0.3412, 0.3975, 0.6116], ["O", 0.885, 0.4104, 0.1435], ["O", 0.842, 0.4732, 0.8813], ["La", 0.7284, 0.3453, 0.4837], ["La", 0.1795, 0.4475, 0.4846], ["La", 0.2475, 0.9318, 0.2042], ["O", 0.9939, 0.9977, 0.9293], ["O", 0.5889, 0.7099, 0.7053], ["O", 0.0226, 0.9574, 0.1716], ["O", 0.2242, 0.1588, 0.9271], ["Ga", 0.2534, 0.735, 0.9836], ["La", 0.0341, 0.4715, 0.9901], ["La", 0.6273, 0.9889, 0.7715], ["La", 0.9094, 0.3457, 0.7497], ["O", 0.0383, 0.2236, 0.2781], ["O", 0.3683, 0.3661, 0.9135], ["O", 0.302, 0.5143, 0.3282], ["O", 0.6591, 0.5301, 0.063], ["O", 0.6638, 0.3068, 0.9898], ["O", 0.0181, 0.2891, 0.9049], ["O", 0.4633, 0.4173, 0.1579], ["O", 0.1783, 0.7867, 0.8541], ["O", 0.3474, 0.2525, 0.2868], ["La", 0.5496, 0.2825, 0.8179], ["Ga", 0.0178, 0.3729, 0.2376], ["Ga", 0.3974, 0.3924, 0.294], ["La", 0.8856, 0.1103, 0.3388], ["O", 0.4189, 0.7434, 0.9682], ["O", 0.238, 0.5874, 0.0204], ["O", 0.1867, 0.2433, 0.4574], ["O", 0.8114, 0.8476, 0.1756], ["O", 0.163, 0.7938, 0.0911], ["O", 0.7618, 0.9291, 0.6529], ["Ga", 0.5128, 0.8405, 0.0475], ["Ga", 0.062, 0.2183, 0.5517], ["O", 0.1322, 0.1221, 0.6602], ["Ga", 0.7041, 0.4456, 0.9495], ["La", 0.2162, 0.3116, 0.7853], ["La", 0.3593, 0.238, 0.0808], ["La", 0.8869, 0.6001, 0.4576], ["O", 0.7245, 0.7072, 0.3608], ["O", 0.2626, 0.8688, 0.6071], ["O", 0.5042, 0.9358, 0.6238], ["O", 0.9641, 0.6367, 0.0834]]}, "run_times": ["r²SCAN and HSE06 on the channel's crystal in our DFT code (8 atoms): 8 s on 16 vCPUs (Intel Xeon).", "melt, quench and vibrations of the glass with PET-MAD, 6 runs (100 atoms): 1,603 to 2,159 s each on 4 vCPUs (AMD EPYC).", "r²SCAN relaxation of the glass in our DFT code, 6 runs (100 atoms): 119 to 457 s each on 16 vCPUs (AMD EPYC, Intel Xeon).", "levels of the glass in our DFT code, once with HSE06 and twice with dielectric-dependent PBE0, 6 runs (100 atoms): 349 to 1,596 s each on 16 vCPUs (AMD EPYC, Intel Xeon).", "melt and quench of the insulator on the channel with PET-MAD, 10 runs (270 atoms): 560 to 1,068 s each on 16 vCPUs (AMD EPYC, Intel Xeon).", "r²SCAN relaxation of the stack in our DFT code, 10 runs (366 atoms): 232 to 871 s each on 16 vCPUs (Intel Xeon)."]}